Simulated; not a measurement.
{"formula": "Ba2PdIn2", "space_group": "C2/m", "property": "Bader charges", "method": {"name": "r²SCAN, with Bader's analysis of the density", "program": "our DFT code", "known_error": "In our tests on over 100 crystals, our DFT code's and VASP's mean charges of an element differed by 0.01 e in the median, and by about 0.3 e at most, in perchlorates, where our DFT code's match a calculation with all the electrons."}, "notes": ["Sites are numbered by element in the order of the structure's list, and are given only where an element's atoms differ by 0.05 e or more.", "A Bader charge is not an oxidation state: in a salt it's usually smaller, and in an alloy it also counts how the atoms share the space.", "Our own script averages the atoms' charges, and gives any maximum of the density on a bond between two like atoms of a non-metal or metalloid to those atoms.", "Electrons between the atoms, as in an electride, count as an atom's unless the density has a maximum there."], "values": {"mean_charges_e": {"Ba": 1.15, "Pd": -1.1, "In": -0.6}, "charges_of_unlike_sites_e": {"In1": -0.25, "In2": -0.95}, "mean_basin_volumes_Å3": {"Ba": 31.6, "Pd": 29.1, "In": 37.0}}, "structure": {"cell": {"a": 12.953, "b": 4.46, "c": 12.59, "beta": 113.89}, "sites": [["Ba", "4i", 0.0076, 0, 0.1576], ["Ba", "4i", 0.1925, 0, 0.6216], ["Pd", "4i", 0.3165, 0, 0.1754], ["In", "4i", 0.302, 0, 0.9419], ["In", "4i", 0.48, 0, 0.6159]], "relaxed_in": "r²SCAN", "starting_structure": "a calculated one from the Alexandria database"}, "ground_state": {"method": "r²SCAN", "program": "our DFT code", "energy_above_hull_meV_per_atom": 41, "magnetic_order": "none"}, "run_times": {"this_property": ["Our DFT code, r²SCAN single point with Bader charges (10 atoms, 288 k-points): 17 s on 16 vCPUs (AMD EPYC)."]}}